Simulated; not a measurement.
{"formula": "LaAgW2O8", "space_group": "P-1", "property": "infrared spectrum", "method": {"name": "r²SCAN, from the harmonic vibrations at Γ and the Born charges", "program": "dft", "known_error": "In our tests of r²SCAN on 200 measured infrared and Raman lines of 41 crystals, half of the frequencies were within 1.6% and nine in ten within 7%, soft ones worst, but no intensity was compared with a measurement."}, "notes": ["By symmetry, the optical modes are 15Ag, seen in Raman spectra alone; and 18Au, seen in infrared spectra alone.", "Only a few kinds of bond are examined in naming a mode's motion, so it may also stretch others.", "The lines are at their harmonic, transverse frequencies. Stability away from Γ wasn't calculated. Intensities are areas, averaged over directions and for a mole of the formula as it's written. A relative one has the largest as 100, and is null where symmetry forbids the line. Only the main shares of the kinetic energy are given.", "The values leave out spin–orbit coupling.", "The remaining notes are on the crystal's structure and ground state.", "r²SCAN puts Cu's and Ag's filled d levels too high, so such a compound's gap is typically 0.8 to 1.5 eV too narrow, and can close."], "caution": "Some of these results are doubtful; see the notes after them.", "structure": {"cell": {"a": 5.18, "b": 5.892, "c": 6.502, "alpha": 64.84, "beta": 68.47, "gamma": 87.22}, "sites": [["Ag", "1a", 0, 0, 0], ["La", "1e", 0.5, 0.5, 0], ["W", "2i", 0.2646, 0.8291, 0.4765], ["O", "2i", 0.1253, 0.1806, 0.3197], ["O", "2i", 0.2452, 0.7314, 0.2601], ["O", "2i", 0.2888, 0.5386, 0.7112], ["O", "2i", 0.38, -0.0207, 0.7091]], "relaxed_in": "r²SCAN", "starting_structure": "a calculated one from the Alexandria database"}, "values": {"infrared_active_lines": 18, "strongest_line_cm-1": 566, "its_intensity_km_per_mol": 2676, "total_intensity_km_per_mol": 11068, "highest_polar_longitudinal_frequency_cm-1": 917, "lines": [{"frequency_cm-1": 19, "symmetry": "Au", "relative_intensity": 4, "raman_active": false, "kinetic_energy": "Ag 52%, La 18%, W 16%"}, {"frequency_cm-1": 51, "symmetry": "Au", "relative_intensity": 3, "raman_active": false, "kinetic_energy": "La 40%, Ag 38%"}, {"frequency_cm-1": 91, "symmetry": "Ag", "relative_intensity": null, "raman_active": true, "kinetic_energy": "W 73%, O 27%", "motion": "turns W₂O₈ groups"}, {"frequency_cm-1": 94, "symmetry": "Au", "relative_intensity": 0, "raman_active": false, "kinetic_energy": "Ag 74%, La 22%"}, {"frequency_cm-1": 110, "symmetry": "Ag", "relative_intensity": null, "raman_active": true, "kinetic_energy": "W 57%, O 43%", "motion": "turns W₂O₈ groups"}, {"frequency_cm-1": 114, "symmetry": "Au", "relative_intensity": 10, "raman_active": false, "kinetic_energy": "La 64%, O 20%"}, {"frequency_cm-1": 134, "symmetry": "Ag", "relative_intensity": null, "raman_active": true, "kinetic_energy": "O 91%", "motion": "bends W₂O₈ groups"}, {"frequency_cm-1": 142, "symmetry": "Au", "relative_intensity": 2, "raman_active": false, "kinetic_energy": "La 49%, Ag 37%"}, {"frequency_cm-1": 151, "symmetry": "Au", "relative_intensity": 7, "raman_active": false, "kinetic_energy": "Ag 36%, O 26%, La 26%"}, {"frequency_cm-1": 186, "symmetry": "Ag", "relative_intensity": null, "raman_active": true, "kinetic_energy": "O 57%, W 43%"}, {"frequency_cm-1": 209, "symmetry": "Au", "relative_intensity": 8, "raman_active": false, "kinetic_energy": "O 78%", "motion": "bends W₂O₈ groups"}, {"frequency_cm-1": 218, "symmetry": "Ag", "relative_intensity": null, "raman_active": true, "kinetic_energy": "W 65%, O 35%", "motion": "bends W₂O₈ groups"}, {"frequency_cm-1": 233, "symmetry": "Au", "relative_intensity": 2, "raman_active": false, "kinetic_energy": "O 94%", "motion": "bends W₂O₈ groups"}, {"frequency_cm-1": 249, "symmetry": "Au", "relative_intensity": 12, "raman_active": false, "kinetic_energy": "O 71%, W 19%", "motion": "bends W₂O₈ groups"}, {"frequency_cm-1": 256, "symmetry": "Ag", "relative_intensity": null, "raman_active": true, "kinetic_energy": "O 88%", "motion": "bends W₂O₈ groups"}, {"frequency_cm-1": 269, "symmetry": "Ag", "relative_intensity": null, "raman_active": true, "kinetic_energy": "O 94%", "motion": "bends W₂O₈ groups"}, {"frequency_cm-1": 273, "symmetry": "Au", "relative_intensity": 32, "raman_active": false, "kinetic_energy": "O 82%, W 15%", "motion": "bends W₂O₈ groups"}, {"frequency_cm-1": 328, "symmetry": "Au", "relative_intensity": 7, "raman_active": false, "kinetic_energy": "O 94%", "motion": "bends W₂O₈ groups"}, {"frequency_cm-1": 332, "symmetry": "Ag", "relative_intensity": null, "raman_active": true, "kinetic_energy": "O 89%", "motion": "bends W₂O₈ groups"}, {"frequency_cm-1": 364, "symmetry": "Au", "relative_intensity": 19, "raman_active": false, "kinetic_energy": "O 90%", "motion": "bends W₂O₈ groups"}, {"frequency_cm-1": 396, "symmetry": "Ag", "relative_intensity": null, "raman_active": true, "kinetic_energy": "O 98%", "motion": "bends W₂O₈ groups"}, {"frequency_cm-1": 396, "symmetry": "Au", "relative_intensity": 32, "raman_active": false, "kinetic_energy": "O 91%", "motion": "stretches W–O"}, {"frequency_cm-1": 430, "symmetry": "Au", "relative_intensity": 7, "raman_active": false, "kinetic_energy": "O 97%", "motion": "bends W₂O₈ groups"}, {"frequency_cm-1": 493, "symmetry": "Ag", "relative_intensity": null, "raman_active": true, "kinetic_energy": "O 99%", "motion": "bends W₂O₈ groups"}, {"frequency_cm-1": 547, "symmetry": "Ag", "relative_intensity": null, "raman_active": true, "kinetic_energy": "O 100%", "motion": "stretches W–O antisymmetrically"}, {"frequency_cm-1": 566, "symmetry": "Au", "relative_intensity": 100, "raman_active": false, "kinetic_energy": "O 91%", "motion": "stretches W–O"}, {"frequency_cm-1": 675, "symmetry": "Ag", "relative_intensity": null, "raman_active": true, "kinetic_energy": "O 95%", "motion": "stretches W–O"}, {"frequency_cm-1": 688, "symmetry": "Au", "relative_intensity": 49, "raman_active": false, "kinetic_energy": "O 93%", "motion": "stretches W–O antisymmetrically"}, {"frequency_cm-1": 695, "symmetry": "Ag", "relative_intensity": null, "raman_active": true, "kinetic_energy": "O 97%", "motion": "stretches W–O"}, {"frequency_cm-1": 782, "symmetry": "Ag", "relative_intensity": null, "raman_active": true, "kinetic_energy": "O 91%", "motion": "stretches W–O antisymmetrically"}, {"frequency_cm-1": 797, "symmetry": "Au", "relative_intensity": 97, "raman_active": false, "kinetic_energy": "O 90%", "motion": "stretches W–O antisymmetrically"}, {"frequency_cm-1": 875, "symmetry": "Au", "relative_intensity": 21, "raman_active": false, "kinetic_energy": "O 98%", "motion": "stretches W–O"}, {"frequency_cm-1": 896, "symmetry": "Ag", "relative_intensity": null, "raman_active": true, "kinetic_energy": "O 96%", "motion": "stretches W–O"}]}, "ground_state": {"method": "r²SCAN", "program": "dft", "energy_above_hull_meV_per_atom": 33, "magnetic_order": "none"}, "notes_on_the_results": {"notes": ["The second strongest line, at 797 cm⁻¹, is 97% as strong as the strongest, so a small error could make them change places.", "The Born charges, as means over directions and each element's atoms, are 1.32 for Ag, 4.93 for La, 5.62 for W and −2.19 for O. A line's dipole needn't follow from the mean Born charges, since their principal values run from 0.91 to 1.71 for Ag, from 3.85 to 6.35 for La and from −4.21 to −0.79 for O.", "The polar mode at 19 cm⁻¹ is so soft that a small error in the forces would move it far.", "The lowest vibration at Γ, at 19 cm⁻¹, is too near zero to tell whether the crystal would distort.", "The remaining notes are on the crystal's structure and ground state.", "The crystal lies 33 meV per atom above another structure of this formula, one built by analogy with a form of GdAgW₂O₈, in space group C2/m."]}, "run_times": {"this_property": ["r²SCAN DFPT Γ-point phonons, permittivity and Born charges with their ground state (12 atoms, 96 k-points, further k-points of its own for the field's response): 63 s on 16 vCPUs (Intel Xeon).", "r²SCAN DFPT Γ-point phonons with their ground state (12 atoms, 392 k-points): 2.5 min on 16 vCPUs (Intel Xeon).", "Together these used 57 vCPU-minutes."]}}